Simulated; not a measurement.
{"formula": "LaCoGe3", "space_group": "I4mm", "property": "sound speeds, the Debye temperature, and rough estimates of the thermal conductivity", "method": {"name": "Christoffel's equation for sound, starting from the crystal as relaxed in PBEsol", "program": "dft", "run_in": "PBEsol", "by_quantity": ["Debye temperature, longitudinal speed of sound, transverse speed of sound: PBEsol, from the elastic constants"], "in_general": "The elastic constants, from strained cells in the ground state's own method, give the speeds and the Debye temperature. Cahill's model gives the conductivity of a glass, and Slack's formula a rough one for the crystal, with no scattering calculated and the anharmonicity guessed from Poisson's ratio. In our test on 51 measured crystals, with r²SCAN's elastic constants, Slack's was typically off by a factor of 2.6, either way. The ground state's own program gives the stresses. Our own scripts fit the elastic constants to them, and apply the published formulas."}, "values": {"longitudinal_sound_speed_of_a_polycrystal_in_km/s": 4.98, "shear_sound_speed_of_a_polycrystal_in_km/s": 2.83, "Debye_mean_of_the_sound_speeds_in_km/s": 3.14, "highest_sound_speed_in_any_direction_in_km/s": 5.1, "lowest_sound_speed_in_any_direction_in_km/s": 2.71, "acoustic_impedance_of_a_polycrystal_in_MRayl": 37.9, "Debye_temperature_from_the_elastic_constants_in_K": 356, "least_lattice_thermal_conductivity_at_300_K_by_Cahill's_model_in_W/(m_K)": 0.78, "lattice_thermal_conductivity_at_300_K_by_Slack's_formula_in_W/(m_K)": null}, "structure": {"cell": {"a": 4.302, "c": 9.786}, "sites": [["La", "2a", 0, 0, 0], ["Co", "2a", 0, 0, 0.3353], ["Ge", "2a", 0, 0, 0.568], ["Ge", "4b", 0, 0.5, 0.2425]], "relaxed_in": "PBEsol", "starting_structure": "a measured one from the Crystallography Open Database"}, "notes_on_the_results": {"notes": ["Sound, from the elastic constants by the DFT code's PBEsol: in a polycrystal 4.98 km/s lengthwise and 2.83 in shear, from a bulk modulus of 107 GPa, a shear modulus of 61.1 GPa and a density of 7.62 g/cm³. Its acoustic impedance is 37.9 MRayl.", "The three waves' speeds in km/s are 5.10, 2.95 and 2.71 along a; 4.90, 2.71 and 2.71 along c. Over all directions they range from 2.71 to 5.10.", "Debye temperature: 356 K, from a mean speed of 3.14 km/s, which is over the single crystal's directions and weights the slowest waves most.", "Cahill's model gives 0.78 W/(m K) at 300 K for the conductivity that its lattice would have as a glass, which is roughly the least that it could have.", "In PBEsol it is a metal, whose electrons carry and scatter heat, so Slack's estimate is left out."]}, "run_times": {"this_calculation": ["PBEsol relaxation in a fixed cell for the elastic constants, 4 runs (5 atoms, 16×16×16 k-mesh, 5 steps): 51 s to 1.8 min each on 16 vCPUs (AMD EPYC), summing to 5.4 min."]}}